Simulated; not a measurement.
{"formula": "IrSe2", "space_group": "Pnma", "property": "refractive index and optical absorption", "method": {"name": "r²SCAN by independent particles, moved to HSE06's gap, without excitons, local fields, phonons or spin–orbit coupling", "program": "our DFT code", "known_error": "In our tests on 54 crystals with direct gaps over 1.2 eV, it missed the refractive index measured below the gap by 3% on average, while Abbe numbers were about a quarter too high, and absorption near the edge was often only half the measured."}, "notes": ["If p, d or f levels of Ir form a band edge, spin–orbit coupling mixes them, which can brighten a weak or forbidden transition, though not one that parity forbids, and can shrink the spread between polarisations.", "The onsets share the error of HSE06's gap. In our tests on nine compounds of Pd, Pt or Ir without moments, none an oxide, fluoride or chloride, HSE06 missed the measured gap by 0.3 eV on average, either way.", "Coordinates of k are in the reciprocal axes of the conventional cell."], "caution": "The crystal's structure or ground state is in some doubt; see the notes after the results.", "values": {"refractive_index_at_long_wavelengths": 4.04, "electronic_permittivity": 16.3, "refractive_index_at_589_nm": 5.08, "refractive_index_at_589_nm_by_polarisation": {"along a": 5.33, "along b": 4.77, "along c": 5.2}, "birefringence_at_long_wavelengths": 0.36, "birefringence_at_589_nm": 0.558, "abbe_number": null, "onset_of_direct_absorption_at_1_per_μm_eV": 1.11, "onset_above_band_gap_eV": 0.42, "onset_of_direct_absorption_at_10_per_μm_eV": 1.68, "direct_absorption_at_589_nm_per_μm": 33, "efficiency_of_an_ideal_solar_cell_0.5_μm_thick_by_direct_absorption_percent": 16.5}, "structure": {"cell": {"a": 21.147, "b": 3.762, "c": 5.98}, "sites": [["Ir", "4c", 0.0764, 0.25, 0.0692], ["Ir", "4c", 0.3048, 0.25, 0.057], ["Se", "4c", 0.1223, 0.25, 0.4501], ["Se", "4c", 0.2617, 0.25, 0.6814], ["Se", "4c", 0.3614, 0.25, 0.4264], ["Se", "4c", 0.491, 0.25, 0.7236]], "relaxed_in": "r²SCAN", "starting_structure": "a measured one from the Crystallography Open Database"}, "ground_state": {"method": "r²SCAN", "program": "our DFT code", "energy_above_hull_meV_per_atom": 0, "magnetic_order": "none"}, "notes_on_the_results": {"notes": ["Every transition is moved up by 0.38 eV, which makes the least direct gap 1.01 eV, as in HSE06. The band gap in HSE06 is 0.68 eV, and without phonons nothing is absorbed between the two.", "The transition across r²SCAN's least direct gap, at a point near k = (0, 0, 0.14), is weak: its Kane energy 2|p|²/m is 0.16 eV, as a mean over polarisations (0.47 along a, 0.00 along b and 0.00 along c). The first transition at that point whose mean Kane energy is 1 eV or more lies 1.52 eV higher.", "Some polarisation reaches 1 per μm at 1.03 eV, and at 1.13 eV all of them do, a spread of 0.10 eV. By axis, it is first reached at 1.03 eV along a, 1.13 eV along b and 1.11 eV along c. In between, the strongest absorption falls back to 1.4 per μm, at 1.12 eV.", "Up to 8 eV, the mean ε₂, smoothed, has a peak of 20 at 3.6 eV.", "Light of 589 nm lies above the direct gap, so the index there is the real part of a complex one, which we haven't tested and which can change fast with the wavelength. The mean index doesn't rise from 656 nm to 486, where it is 4.60 and 4.56, so it has no Abbe number.", "Sunlight (AM1.5G) offers 61.0 mA/cm² above the band gap of 0.68 eV, of which a film 500 nm thick on a mirror, with no reflection at its front, absorbs 44.7 by direct transitions. With only the radiative loss of a perfect absorber with that gap, a film's efficiency would be 16.5%. With so indirect a gap a real film also absorbs with a phonon's help, as silicon does, and could be far more efficient.", "The remaining notes are on the crystal's structure and ground state.", "Only estimates put some other structures of this formula higher, so one may still be lower. They rest partly on a stored DFT result in VASP's r²SCAN, shifted by a fit to the scale of our DFT code's r²SCAN, and partly on a structure that a learned potential relaxed, and DFT didn't.", "In r²SCAN, a gap as narrow as this crystal's is often half the real one, or less."]}, "run_times": {"this_property": ["Our DFT code, HSE06 single point with band energies (24 atoms, 42 k-points, bands at 7 k-points): 65 s on 32 vCPUs (AMD EPYC).", "Our DFT code, HSE06 single point (24 atoms, 42 k-points): 5.2 min on 32 vCPUs (Intel Xeon).", "Our DFT code, r²SCAN single point with independent-particle optics, 2 runs (24 atoms, 80 k-points): 33 s (1 k-point for the optics, 74 empty bands) and 10 min (132 empty bands) on 16 vCPUs (AMD EPYC).", "Together these used 6.2 vCPU-hours."]}}